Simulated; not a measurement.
{"series": "Ru adatoms on Ag(111), under strain", "what_changes": "the biaxial strain", "about": "These values are gathered from the members' own records, and the series may have further members that aren't given here. A pair of members is compared in the methods that have both. The methods disagree on it if two put it in opposite orders, each by more than any stated margin, and it's otherwise too close to tell if one is within that margin. Signs are counted likewise. A percentage is null where the mean size is within the margin. Agreement between methods doesn't show that they're right.", "quantities": [{"quantity": "barrier for hopping, in the easiest direction, in eV", "methods_and_checks": [{"for": ["3% of biaxial compression", "1.5% of biaxial compression", "1.5% of biaxial tension", "3% of biaxial tension"], "about": "Plane-wave PAW in the DFT code. Sites and paths were searched on a learned potential that was corrected to each member's first method, and were converged in every semilocal one, while any hybrid's values are single points. A barrier for hopping is the highest saddle on the lowest route that was found from the adatom's lowest site to a copy of it, less that site's energy. On flat faces, mostly of metals, r²SCAN+rVV10's barriers have a median error of 26% against 87 measurements, which misses our mark of 20%. No strained, capped, alloyed or partly covered metal was among them."}, {"for": ["no strain"], "about": "Plane-wave PAW in the DFT code. Sites and paths were searched on a learned potential that was corrected to each member's first method, and were converged in every semilocal one, while any hybrid's values are single points. A barrier for hopping is the highest saddle on the lowest route that was found from the adatom's lowest site to a copy of it, less that site's energy. On flat faces, mostly of metals, r²SCAN+rVV10's barriers have a median error of 26% against 87 measurements, which misses our mark of 20%."}], "members": [{"member": "3% of biaxial compression", "r²SCAN+rVV10": 0.018, "PBEsol": 0.027, "RPBE": 0.044}, {"member": "1.5% of biaxial compression", "r²SCAN+rVV10": 0.032, "PBEsol": 0.026, "RPBE": 0.011}, {"member": "no strain", "r²SCAN+rVV10": 0.042, "PBEsol": 0.034, "RPBE": 0.017}, {"member": "1.5% of biaxial tension", "r²SCAN+rVV10": 0.043, "PBEsol": 0.036, "RPBE": 0.019}, {"member": "3% of biaxial tension", "r²SCAN+rVV10": 0.039, "PBEsol": 0.032, "RPBE": 0.02}], "agreement": {"margin": 0.02, "all methods": {"on_each_member's_sign": {"agree": 0, "disagree": 0, "too_close_to_tell": 5}, "on_each_pair's_order": {"agree": 0, "disagree": 3, "too_close_to_tell": 7}}, "PBEsol against r²SCAN+rVV10": {"on_each_member's_sign": {"agree": 4, "disagree": 0, "too_close_to_tell": 1}, "on_each_pair's_order": {"agree": 0, "disagree": 0, "too_close_to_tell": 10}, "mean_difference": -0.0038, "mean_absolute_difference_as_percent_of_the_mean_size": 21.3, "mean_absolute_difference_in_changes_between_members_as_percent_of_their_mean_size": null}, "RPBE against r²SCAN+rVV10": {"on_each_member's_sign": {"agree": 0, "disagree": 0, "too_close_to_tell": 5}, "on_each_pair's_order": {"agree": 0, "disagree": 3, "too_close_to_tell": 7}, "mean_difference": -0.0126, "mean_absolute_difference_as_percent_of_the_mean_size": 66.1, "mean_absolute_difference_in_changes_between_members_as_percent_of_their_mean_size": null}}}, {"quantity": "adsorption energy, in eV", "methods_and_checks": ["Plane-wave PAW in the DFT code. Sites and paths were searched on a learned potential that was corrected to each member's first method, and were converged in every semilocal one, while any hybrid's values are single points. An adsorption energy is from the clean slab and the free atom, and is negative where the atom binds. Against 26 measured adsorption energies of metal atoms, nearly all on metals, r²SCAN+rVV10's median error is 26% (0.53 eV; always guessing the measured median gives 15%), and it binds too strongly in 21. That misses our mark of 10%."], "members": [{"member": "3% of biaxial compression", "r²SCAN+rVV10": -2.543, "PBEsol": -2.978, "RPBE": -1.908}, {"member": "1.5% of biaxial compression", "r²SCAN+rVV10": -2.614, "PBEsol": -3.034, "RPBE": -1.913}, {"member": "no strain", "r²SCAN+rVV10": -2.679, "PBEsol": -3.047, "RPBE": -1.958}, {"member": "1.5% of biaxial tension", "r²SCAN+rVV10": -2.697, "PBEsol": -3.045, "RPBE": -1.976}, {"member": "3% of biaxial tension", "r²SCAN+rVV10": -2.699, "PBEsol": -3.061, "RPBE": -2.007}], "agreement": {"margin": 0.02, "all methods": {"on_each_member's_sign": {"agree": 5, "disagree": 0}, "on_each_pair's_order": {"agree": 4, "disagree": 0, "too_close_to_tell": 6}}, "PBEsol against r²SCAN+rVV10": {"on_each_member's_sign": {"agree": 5, "disagree": 0}, "on_each_pair's_order": {"agree": 5, "disagree": 0, "too_close_to_tell": 5}, "mean_difference": -0.387, "mean_absolute_difference_as_percent_of_the_mean_size": 14.6, "mean_absolute_difference_in_changes_between_members_as_percent_of_their_mean_size": 58.7}, "RPBE against r²SCAN+rVV10": {"on_each_member's_sign": {"agree": 5, "disagree": 0}, "on_each_pair's_order": {"agree": 6, "disagree": 0, "too_close_to_tell": 4}, "mean_difference": 0.694, "mean_absolute_difference_as_percent_of_the_mean_size": 26.2, "mean_absolute_difference_in_changes_between_members_as_percent_of_their_mean_size": 50.9}}}]}